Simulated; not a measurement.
{"formula": "CaCuScS3", "space_group": "P2_1/m", "property": "orbital make-up of the electronic states", "method": {"name": "r²SCAN, with Löwdin's projections of the states", "program": "our DFT code", "known_error": "In our tests on 61 crystals, our DFT code and VASP agreed within 0.05 eV on a centre and 1 point on a share nine times in ten, but another choice of orbitals often changes a share by 10 to 60% of itself, and typically moves a centre by 0.1 eV, or by 0.3 for an early metal's d and 0.7 for a metal's p."}, "notes": ["Our DFT code projects the states on free atoms' orbitals, made orthogonal by Löwdin's method, and our own script averages over energy, so counts and shares are approximate.", "A shell's centre is the mean energy of the middle 80% of its filled states, over all its element's atoms, and its marks are the means around their 10% and 90% points. Its count includes its share of the bonds, so a formally empty shell has one too.", "Energies are from the valence-band top, and states are counted down to −12 eV, or −17 for Sc 3d and S 3p. A shell may have gaps between its marks, so its centre is a mean and needn't be a level. Weight in a distant band can pull a mark far out, and the centre too.", "The shares of the highest filled and the lowest empty state are means over any states that are degenerate with them. Those within 0.3 eV can differ, since a flatter band nearby can outweigh that state.", "The rest of the states lies in shells that aren't named, such as most elements' outer s, or in no orbital, as between the atoms. Most metals' empty p shells aren't projected on, so their neighbours' counts and shares take in part of that weight.", "The empty d shell of Ca is projected on for the shares, and not for the counts.", "The d shells of Ca and Sc are wide enough to take in part of the neighbours' states, so their weight in the filled states can be too high.", "The remaining notes are on the crystal's structure and ground state.", "r²SCAN puts Cu's and Ag's filled d levels too high, so such a compound's gap is typically 0.6 to 1.1 eV too narrow, and can close."], "values": {"filled_shells": {"Cu 3d": {"electrons_per_atom": 9.7, "centre_eV": -2.41, "lower_mark_eV": -4.2, "upper_mark_eV": -1.0}, "Sc 3d": {"electrons_per_atom": 1.7, "centre_eV": null, "lower_mark_eV": null, "upper_mark_eV": -1.4}, "S 3p": {"electrons_per_atom": 5.0, "centre_eV": -3.47, "lower_mark_eV": -5.2, "upper_mark_eV": -1.3}}, "shares_within_0.3_eV_of_the_valence_band_top_percent": {"S 3p": 48, "Cu 3d": 44, "Sc 3d": 4, "Ca 3d": 3, "the rest": 2}, "shares_within_0.3_eV_of_the_conduction_band_bottom_percent": {"Sc 3d": 66, "Ca 3d": 19, "S 3p": 6, "Cu 3d": 2, "the rest": 7}, "shares_of_the_highest_filled_state_percent": {"S 3p": 52, "Cu 3d": 41, "Sc 3d": 3, "Ca 3d": 3, "the rest": 1}, "shares_of_the_lowest_empty_state_percent": {"Sc 3d": 65, "Ca 3d": 22, "S 3p": 4, "Cu 3d": 1, "the rest": 7}}, "structure": {"cell": {"a": 7.708, "b": 3.739, "c": 8.369, "beta": 104.06}, "sites": [["Ca", "2e", 0.195, 0.25, 0.2409], ["Cu", "2e", 0.087, 0.25, 0.5878], ["Sc", "2e", 0.6739, 0.25, 0.1661], ["S", "2e", 0.1019, 0.25, 0.8641], ["S", "2e", 0.5628, 0.25, 0.843], ["S", "2e", 0.764, 0.25, 0.4819]], "relaxed_in": "r²SCAN", "starting_structure": "a calculated one from the Alexandria database"}, "ground_state": {"method": "r²SCAN", "program": "our DFT code", "energy_above_hull_meV_per_atom": 5, "magnetic_order": "none"}, "notes_on_the_results": {"notes": ["Part of Sc 3d lies far down, among the s bands, which pull its lower mark down to −10.0 eV, and can pull its centre too, which comes out at −3.67 eV, so neither is given as a value."]}, "run_times": {"this_property": ["Our DFT code, r²SCAN single point with density of states, 2 runs (12 atoms, 128 k-points, 840-point k-mesh for the density of states): 32 to 57 s each on 16 vCPUs (AMD EPYC).", "Of these, the runs added for the analysis of the shells (methods run: r²SCAN) used 15 vCPU-minutes.", "Of these, the runs added for the analysis of the band edges (methods run: r²SCAN) used 8.5 vCPU-minutes.", "A calculation may also rest on runs that weren't added for it."]}}